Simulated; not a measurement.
{"formula": "C15H26O3S", "space_group": "P1", "property": "Bader charges", "method": {"name": "r²SCAN+rVV10, with Bader's analysis of the density", "program": "our DFT code", "known_error": "In our tests on over 100 crystals, our DFT code's and VASP's mean charges of an element differed by 0.01 e in the median, and by about 0.3 e at most, in perchlorates, where our DFT code's match a calculation with all the electrons."}, "notes": ["Sites are numbered by element in the order of the structure's list, and are given only where an element's atoms differ by 0.05 e or more.", "A Bader charge is not an oxidation state: in a salt it's usually smaller, and in an alloy it also counts how the atoms share the space.", "Our own script averages the atoms' charges, and gives any maximum of the density on a bond between two like atoms of a non-metal or metalloid to those atoms.", "The remaining notes are on the crystal's structure and ground state.", "In a crystal of molecules, the gap in r²SCAN+rVV10 was typically 35 to 45% narrower than by G₀W₀ in our tests."], "caution": "The crystal's structure or ground state is in some doubt; see the notes after the results.", "values": {"mean_charges_e": {"C": 0.07, "H": 0.06, "O": -1.23, "S": 1.16}, "charges_of_unlike_sites_e": {"C1": 0.0, "C2": -0.12, "C3": 0.01, "C4": -0.01, "C5": 0.55, "C6": 0.02, "C7": 0.03, "C8": 0.03, "C9": 0.03, "C10": 0.03, "C11": 0.02, "C12": 0.55, "C13": 0.0, "C14": 0.01, "C15": -0.12, "H1": 0.0, "H2": -0.02, "H3": 0.0, "H4": 0.04, "H5": 0.09, "H6": 0.02, "H7": -0.02, "H8": 0.0, "H9": 0.0, "H10": -0.01, "H11": -0.01, "H12": 0.0, "H13": 0.6, "H14": 0.62, "H15": 0.0, "H16": 0.0, "H17": -0.01, "H18": -0.01, "H19": 0.02, "H20": 0.11, "H21": 0.01, "H22": -0.01, "H23": 0.04, "H24": 0.0, "H25": 0.01, "H26": -0.01, "O1": -1.18, "O2": -1.16, "O3": -1.33}, "mean_basin_volumes_Å3": {"C": 7.8, "H": 6.3, "O": 15.9, "S": 16.5}}, "structure": {"cell": {"a": 5.3, "b": 6.236, "c": 11.814, "alpha": 85.74, "beta": 91.07, "gamma": 66.35}, "sites": [["C", "1a", 0, 0, 0], ["C", "1a", -0.0325, 0.2079, 0.0698], ["C", "1a", -0.0108, 0.2473, 0.6821], ["C", "1a", 0.0968, 0.8268, 0.7481], ["C", "1a", 0.0963, 0.0593, 0.7826], ["C", "1a", 0.1578, 0.9378, 0.5445], ["C", "1a", 0.1572, 0.1696, 0.578], ["C", "1a", 0.265, 0.7485, 0.6439], ["C", "1a", 0.4561, 0.626, 0.2664], ["C", "1a", 0.5158, 0.2109, 0.3243], ["C", "1a", 0.4803, 0.4468, 0.3658], ["C", "1a", 0.7217, 0.301, 0.1446], ["C", "1a", 0.6988, 0.5324, 0.1904], ["C", "1a", 0.7537, 0.1207, 0.2451], ["C", "1a", 0.9145, 0.1401, 0.8825], ["H", "1a", -0.0509, 0.0829, 0.2923], ["H", "1a", -0.0535, 0.9639, 0.5185], ["H", "1a", -0.0054, 0.4109, 0.7075], ["H", "1a", 0.2131, 0.8707, 0.0047], ["H", "1a", 0.1559, 0.1916, 0.1154], ["H", "1a", 0.1794, 0.692, 0.8195], ["H", "1a", 0.0745, 0.3064, 0.5073], ["H", "1a", 0.2605, 0.5835, 0.6204], ["H", "1a", 0.2649, 0.6669, 0.2156], ["H", "1a", 0.2824, 0.8813, 0.471], ["H", "1a", 0.3247, 0.2297, 0.2791], ["H", "1a", 0.3696, 0.148, 0.5972], ["H", "1a", 0.4552, 0.4481, 0.0173], ["H", "1a", 0.4732, 0.8803, 0.8522], ["H", "1a", 0.2987, 0.5128, 0.4166], ["H", "1a", 0.4811, 0.7121, 0.6653], ["H", "1a", 0.4435, 0.7909, 0.2973], ["H", "1a", 0.5507, 0.0803, 0.3966], ["H", "1a", 0.677, 0.6622, 0.1194], ["H", "1a", 0.6972, 0.1855, 0.859], ["H", "1a", 0.7675, 0.9565, 0.2131], ["H", "1a", 0.6582, 0.4223, 0.4224], ["H", "1a", 0.8651, 0.912, 0.0241], ["H", "1a", 0.7728, 0.2818, 0.6621], ["H", "1a", 0.8821, 0.8527, 0.73], ["H", "1a", 0.8919, 0.4997, 0.2385], ["O", "1a", 0.3693, 0.0358, 0.8126], ["O", "1a", 0.4741, 0.3341, 0.0815], ["O", "1a", 0.6357, 0.5989, 0.9252], ["S", "1a", 0.9264, 0.4056, 0.9372]], "relaxed_in": "r²SCAN+rVV10", "starting_structure": "a measured one from the Crystallography Open Database"}, "ground_state": {"method": "r²SCAN+rVV10", "program": "our DFT code", "energy_above_hull_meV_per_atom": 114, "magnetic_order": "none"}, "notes_on_the_results": {"notes": ["The basins leave out 3% of the cell, where the density is under 0.001 electrons per bohr³.", "The remaining notes are on the crystal's structure and ground state.", "The crystal's relaxation moved far from the starting structure.", "Its volume ends 8% smaller than in the measured structure from which it began. The calculation leaves out thermal and zero-point expansion."]}, "run_times": {"this_property": ["Our DFT code, r²SCAN+rVV10 single point with Bader charges (45 atoms, 126 k-points): 29 s on 16 vCPUs (AMD EPYC)."]}}